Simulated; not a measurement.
{"formula": "NdNi2Ge2", "space_group": "I4/mmm", "property": "shifts of the vibrations at Γ with pressure", "method": {"name": "harmonic modes at Γ, from force constants by perturbation theory in r²SCAN, in cells with 2% less and more volume, with the shape and atoms relaxed", "program": "Our DFT code, with our own scripts for the modes and their slopes", "known_error": "In our only test on a metal, Sb, the slope was nearly twice the measured one, while in 14 insulators without moments, half of 62 measured slopes, all under 10 cm⁻¹ per GPa, were met within 0.4."}, "notes": ["A Grüneisen parameter is −d ln ν/d ln V, and a slope is that times the frequency over the bulk modulus, both at zero pressure and 0 K.", "In our tests, two codes' Grüneisen parameters differed by up to 0.15 for lines above 170 cm⁻¹, and mostly by up to 0.4 for those from 90 to 150, and none under 90 was compared. For a line near 90 cm⁻¹ that pressure softens fast, they were −5.9 and −4.4.", "In our tests on 20 non-magnetic metals in r²SCAN, 1.5 times the k-points along each axis changed the highest line's Grüneisen parameter by 3% or less in 18, and by 10 and 14% in the other two.", "The k-points can move a metal's low modes far: in our tests a denser mesh raised one by half in one metal, and made a large imaginary one real in another.", "Our tests of these vibrations against measurement had no crystal with a partly filled 4f shell in the core.", "The remaining notes are on the crystal's structure and ground state.", "Nd is calculated as trivalent, with its 4f electrons held in the core, so their moment and levels are left out. Its PAW file is pslibrary's, regenerated with an added f projector that was set by agreement with VASP."], "caution": "Some of these results are doubtful; see the notes after them.", "values": {"highest_mode_slope_cm-1_per_GPa": 3.4, "highest_mode_gruneisen_parameter": 1.67, "least_gruneisen_parameter_of_modes_from_50_cm-1": 1.51, "modes": [{"frequency_cm-1": 62, "symmetry": "Eg", "allowed_in": "Raman", "gruneisen_parameter": 3.2, "slope_cm-1_per_GPa": 1.6, "kinetic_energy_and_motion": "Ni 60%, Ge 40%"}, {"frequency_cm-1": 128, "symmetry": "A2u", "allowed_in": "infrared", "gruneisen_parameter": 2.1, "slope_cm-1_per_GPa": 2.2, "kinetic_energy_and_motion": "Nd 64%, Ge 25%"}, {"frequency_cm-1": 129, "symmetry": "Eu", "allowed_in": "infrared", "gruneisen_parameter": 2.4, "slope_cm-1_per_GPa": 2.6, "kinetic_energy_and_motion": "Nd 64%, Ni 24%"}, {"frequency_cm-1": 171, "symmetry": "B1g", "allowed_in": "Raman", "gruneisen_parameter": 1.73, "slope_cm-1_per_GPa": 2.4, "kinetic_energy_and_motion": "Ni 100%"}, {"frequency_cm-1": 211, "symmetry": "A1g", "allowed_in": "Raman", "gruneisen_parameter": 2.54, "slope_cm-1_per_GPa": 4.4, "kinetic_energy_and_motion": "Ge 100%"}, {"frequency_cm-1": 226, "symmetry": "A2u", "allowed_in": "infrared", "gruneisen_parameter": 1.51, "slope_cm-1_per_GPa": 2.8, "kinetic_energy_and_motion": "Ni 60%, Ge 40%; stretches Ni–Ge"}, {"frequency_cm-1": 246, "symmetry": "Eu", "allowed_in": "infrared", "gruneisen_parameter": 1.56, "slope_cm-1_per_GPa": 3.2, "kinetic_energy_and_motion": "Ge 51%, Ni 48%; stretches Ni–Ge"}, {"frequency_cm-1": 247, "symmetry": "Eg", "allowed_in": "Raman", "gruneisen_parameter": 1.67, "slope_cm-1_per_GPa": 3.4, "kinetic_energy_and_motion": "Ge 60%, Ni 40%; stretches Ni–Ge"}], "bulk_modulus_GPa": 122, "percent_change_of_axes_for_1_percent_of_volume": {"a": 0.31, "c": 0.37}}, "structure": {"cell": {"a": 4.118, "c": 9.827}, "sites": [["Nd", "2a", 0, 0, 0], ["Ni", "4d", 0, 0.5, 0.25], ["Ge", "4e", 0, 0, 0.3669]], "relaxed_in": "r²SCAN", "starting_structure": "a calculated one from the Materials Project"}, "ground_state": {"method": "r²SCAN", "program": "our DFT code", "energy_above_hull_meV_per_atom": 0, "magnetic_order_without_4f_moments": "none"}, "notes_on_the_results": {"notes": ["If it's really a metal, free electrons largely hide the infrared lines.", "A separate calculation of its harmonic spectrum, by frozen waves, found no imaginary mode at its own wavevectors."]}, "run_times": {"this_property": ["Our DFT code, r²SCAN relaxation in a fixed cell, 5 runs (5 atoms, 1,125 k-points): from 22 s (1 step) to 38 s (3 steps) on 4 vCPUs (Intel Xeon), summing to 2.6 min.", "Our DFT code, r²SCAN DFPT Γ-point phonons with their ground state, 3 runs (5 atoms, 1,125 k-points): 4.1 to 4.9 min each on 16 vCPUs (Intel Xeon), summing to 13 min.", "Together these used 3.8 vCPU-hours."]}}